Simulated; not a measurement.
{"film": "amorphous In–Ga–Zn oxide (In:Ga:Zn = 1:4:1)", "defect": "one H in an oxygen vacancy", "method": "Plane-wave PAW DFT in VASP 6.6.1, with the potentials In_d, Ga_d_GW, Zn, O and H, at 450 eV, in a periodic amorphous cell of about 72 metal atoms, made self-consistent at the one k-point (¼, ¼, ¼). Each run begins with a rough one in PBEsol, which in a charged cell gives a BRMIX warning, as it starts from neutral atoms. Every run is a single point at a structure that r²SCAN relaxed in our DFT code, in a cell that a learned potential had quenched. A defect's structure is a minimum from a search about one site. It needn't be the lowest there, nor its charge the stable one. The cell has one defect for about 100 O, and a uniform background cancels any charge. Its O are matched to the perfect film's by the least movement, which also names any vacant site, and a distance from the defect is from the nearest of that site and its H. r²SCAN and LAK are meta-GGAs, and HSE06 is a screened hybrid. A shift is a core electron's binding energy, as XPS sees it, less its element's mean in the perfect cell. An initial-state shift has no hole, and is that of the depth of r²SCAN's 1s level, for the metals too. A shift with the hole comes from the cost in total energy of taking an electron from one atom's O 1s, In 3d, Ga 2p or Zn 2p shell and out of the cell, while the valence electrons relax, without spin, and the atoms and the other core electrons are held. That cost less the 1s level's depth is set against its mean over eight O, or two atoms of that metal, drawn at random from the perfect cell, and the difference is added to the initial-state shift. A defect's cell is aligned with the perfect one on the levels of the half of the atoms that lie furthest from the defect. The atoms described are any hydroxyl's O, the nearest metal to any H on metal and, where electrons are trapped, the nearby metal or pair of metals whose spheres gain most s electrons in r²SCAN. Beside an H, those must also match the metals that hold the electrons in our DFT code. If that leaves no O or no metal, the most changed one is added, which is that within 4 Å whose 1s level the defect moves most, up or down. In, Ga and Zn count as bonded to O within 2.65, 2.35 and 2.5 Å, and to H within 2.45, 2.2 and 2.25, and H to O within 1.3.", "film's_making": "The film is modelled by 8 cubic, periodic and stoichiometric cells of 174 atoms, with no surface and no hydrogen of their own. A learned potential cooled each from a melt, at 10 K/ps from 1,900 to 700 K, at no pressure. r²SCAN relaxed the cells to zero pressure, though a cube keeps a shear stress of about 1 GPa, and aged them: it put a vacancy (neutral, and +2) or a proton at each O, or a hydride beside each metal atom, relaxed, undid that and relaxed again, and kept any form that was over 0.04 eV lower with no O–O or metal–metal bond. A wider search can still find lower ones. A sputtered or ALD film isn't made so, and its structure may differ.", "known_errors": "An initial-state shift can have the wrong sign beside a defect: in our first 450 or so defects, r²SCAN's hole added 0.4 to 1.0 eV at a hydroxyl, and took 0.3 to 1.0 eV from a metal with trapped electrons, 0.2 ± 0.1 from a hydride's metal and 0.1 ± 0.2 from an O beside a vacancy. Beside a charged defect that was alone, with no free carriers, the shifts would be roughly 0.2 eV higher for each positive charge and lower for each negative one, which can be 100% of them, and that isn't added. The few drawn atoms leave the zero of the shifts with a hole unsure by about 0.04 eV, or 8% of a shift of 0.5 eV. In five defects' cells, a cutoff of 600 eV or four k-points moved r²SCAN's shifts by at most 0.01 eV, or 2% of their mean size. Between gases, such shifts were within about 5% of those of PySCF with all electrons, though each metal had only two or three gases. No larger cell was tried, and no second code has repeated a film.", "lab_check": "Against hydroxyls' measured O 1s shifts in eight crystalline hydroxides and oxyhydroxides, r²SCAN's were 14% (0.16 eV) off on average, mostly too small, which passes our bar of 25%. LAK's and HSE06's were 12% off. In amorphous InGaZnO₄, ZnGa₂O₄ and ZnAl₂O₄, seven separations of O 1s from a metal's line, less the same in that metal's own oxide, were 92% (0.23 eV) off in r²SCAN, which misses that bar, though the sources themselves scatter by 0.1 to 0.3 eV. The shifts of metal–metal bonds in GaSe and InSe had the right sign and were 33% too small, but are too few for a test. No shift at a vacancy or a hydride was checked.", "series": "XPS shifts: single H atoms in oxygen vacancies in amorphous In–Ga–Zn oxide (In:Ga:Zn = 1:4:1)", "cell": {"name": "cell 6, site 131", "atoms_with_no_defect": "In12 Ga48 Zn12 O102", "side_Å": 13.08, "film's_density_g/cm³": 5.53}, "charge": "−1", "hydrogen_is": "H on metal", "metals_about_the_vacant_site_in_the_perfect_film": "Ga3", "atoms_within_4_Å_of_the_defect_or_described_below,_by_their_numbers_in_this_cell,_xyz_in_Å": "the vacant site: 2.62 1.51 0.57; H 173: 0.00 0.00 0.00; Ga 44: -1.42 0.37 -0.56; Ga 51: 1.70 2.72 1.19; O 80: 2.16 -0.69 0.77; O 169: 4.74 1.87 -0.21; Ga 53: 0.89 -0.43 2.07; Ga 52: 2.00 -0.41 -1.05; Ga 18: 4.70 1.39 1.57; O 84: 0.71 1.42 2.40; O 92: 1.12 -1.98 -1.51; O 134: 3.64 1.81 3.09; O 143: -1.18 1.48 -2.00; O 102: -0.79 -1.13 2.39; O 154: -2.36 1.24 0.78; O 132: 1.77 1.13 -2.08; O 119: -2.46 -1.12 -0.88; Zn 65: 0.43 2.52 -1.56; O 124: 0.01 3.24 0.24; O 113: 3.80 -0.94 -1.30; In 6: -1.22 2.17 2.24; O 75: 5.30 -0.34 1.53; Zn 60: 5.11 0.63 -1.63; O 159: 1.47 4.19 2.48; O 170: 4.41 4.51 0.58; O 167: -0.76 -1.54 -3.17; In 1: 4.05 -1.81 0.74; Zn 63: -1.73 -2.65 -1.83; Ga 24: 5.31 3.47 -1.04; Zn 67: -1.04 0.47 -3.57; Ga 41: 1.11 -3.59 -0.61; O 97: 1.93 -0.79 3.56; Zn 70: 3.20 4.97 2.24; O 148: 5.95 2.54 2.43; In 11: 2.28 1.04 4.48; Ga 23: -2.21 -2.34 2.33", "about_this_form": ["In r²SCAN this form's highest filled level lies over the conduction edge or within 0.3 eV of it, so in a larger cell the band may take its electrons.", "The perfect film here is a lower form of the cell, to which the search for this defect led, though the drawn atoms are the first form's.", "Its H is bonded as at charge +1, and metals nearby trap the two further electrons. Except in Ga-rich films with no In, such forms nearly always lie over their site's form at +1 in HSE06, even with the Fermi level at the conduction edge.", "The film doesn't go back once this defect is undone, so its changes include a lasting rearrangement."], "atoms": [{"line": "O 1s of atom 159", "is": "the most changed O within 4 Å", "neighbours_(and_how_many_O_each_metal_has)": "Ga at 1.81 Å (4 O), Zn at 1.92 Å (4 O), Ga at 1.97 Å (3 O)", "from_the_defect_Å": 3.49, "in_the_perfect_film": "Ga at 1.83 Å (4 O), Ga at 1.86 Å (4 O), Zn at 1.93 Å (4 O)", "moved_from_there_Å": 0.13, "initial-state_shift_in_r²SCAN_eV": -0.08, "of_which_the_change_from_the_perfect_film_eV": -0.51, "shift_with_the_hole_eV": {"r²SCAN": -0.3, "LAK": -0.34, "HSE06": -0.36}}, {"line": "Ga 2p of atom 44", "is": "the nearest metal to an H on metal", "neighbours": "O at 1.83, 1.85 and 1.86 Å; H at 1.57 Å; nearest metal Zn at 3.01 Å", "from_the_defect_Å": 1.57, "in_the_perfect_film": "O at 1.82, 1.84, 1.86 and 1.86 Å; nearest metal Zn at 2.99 Å", "moved_from_there_Å": 0.18, "initial-state_shift_in_r²SCAN_eV": -0.19, "of_which_the_change_from_the_perfect_film_eV": 0.01, "shift_with_the_hole_eV": {"r²SCAN": -0.37, "LAK": -0.36, "HSE06": -0.4}}, {"line": "Ga 2p of atom 51", "is": "a metal with a share of the trapped electrons", "neighbours": "O at 1.97, 2.01 and 2.04 Å; nearest metal Zn at 2.90 Å", "from_the_defect_Å": 1.65, "in_the_perfect_film": "O at 1.84, 1.86, 1.87 and 1.88 Å; nearest metal In at 3.07 Å", "moved_from_there_Å": 0.39, "s_electrons_gained_in_r²SCAN": 0.27, "initial-state_shift_in_r²SCAN_eV": -0.57, "of_which_the_change_from_the_perfect_film_eV": -0.89, "shift_with_the_hole_eV": {"r²SCAN": -1.32, "LAK": -1.3, "HSE06": -1.47}}], "other_atoms_within_4_Å": {"columns": "the atom (and its neighbours), its distance from the defect in Å, its initial-state shift in r²SCAN, and the change in that from the perfect film, in eV", "rows": ["O 80 (InGa2) 2.26 0.13 0.32", "O 169 (Ga2Zn) 2.28 -0.13 0.18", "Ga 53 (4 O, was 5 O) 2.30 0.00 0.06", "Ga 52 (4 O) 2.30 0.19 -0.19", "Ga 18 (4 O, was 5 O) 2.31 0.03 0.22", "O 84 (In2Ga2) 2.65 0.20 -0.27", "O 92 (Ga3) 2.73 -0.15 -0.23", "O 134 (InGa2) 2.73 0.07 0.17", "O 143 (GaZn2) 2.75 -0.52 -0.13", "O 102 (Ga2Zn) 2.76 0.07 0.25", "O 154 (InGa2) 2.78 0.10 -0.27", "O 132 (Ga2Zn) 2.81 0.43 0.18", "O 119 (Ga2Zn) 2.85 0.16 0.08", "Zn 65 (4 O) 3.00 -0.06 0.19", "O 124 (InGa2Zn, was Ga2Zn) 3.16 -0.03 -0.30", "O 113 (InGa2Zn) 3.30 0.12 -0.19", "In 6 (5 O, was 4 O) 3.35 0.16 -0.25", "O 75 (In2Ga) 3.39 -0.28 -0.20", "Zn 60 (4 O) 3.44 0.30 -0.21", "O 170 (Ga2Zn2) 3.49 -0.19 -0.02", "O 167 (InGaZn2) 3.60 -0.26 -0.46", "In 1 (6 O) 3.61 -0.13 0.01", "Zn 63 (4 O) 3.65 0.12 -0.06", "Ga 24 (5 O) 3.70 -0.20 0.05", "Zn 67 (4 O) 3.74 -0.28 -0.14", "Ga 41 (4 O) 3.81 0.48 0.20", "O 97 (In2Ga) 3.84 -0.23 -0.10", "Zn 70 (4 O) 3.89 0.06 -0.03", "O 148 (Ga3Zn) 3.95 0.07 0.21", "In 11 (6 O) 3.95 0.46 -0.04", "Ga 23 (4 O) 3.97 0.03 0.44"]}, "initial-state_shifts_in_r²SCAN_of_the_cell's_101_O": {"mean_change_from_the_perfect_film_of_the_18_within_4_Å_eV": -0.07, "greatest_eV": {"here": 0.85, "at_the_same_sites_in_the_perfect_film": 1.05}, "number_over_+0.8_eV": {"here": 2, "at_the_same_sites_in_the_perfect_film": 2}}, "rough_addition_to_the_shifts_beside_the_defect_if_it_were_alone,_with_no_background_or_free_carriers,_as_a_point_charge_in_the_film's_calculated_static_permittivity_eV": -0.22, "mean_seconds_for_one_hole_on_16_vCPUs,_with_the_last_two_starting_from_r²SCAN's_orbitals": {"the start in PBEsol": 279, "r²SCAN": 422, "LAK": 436, "HSE06": 2973}, "run_times": ["r²SCAN ground state, with core levels and field gradients, in VASP, 2 runs (174 atoms): 640 to 733 s each on 16 vCPUs (AMD EPYC, Intel Xeon).", "single points with a core hole in r²SCAN, then LAK, then HSE06, in VASP, 3 runs (174 atoms): 3,942 to 4,230 s each on 16 vCPUs (Intel Xeon).", "LAK ground state, with core levels and field gradients, in VASP (174 atoms): 1,026 s on 16 vCPUs (AMD EPYC).", "HSE06 ground state, with core levels and field gradients, in VASP (174 atoms): 3,081 s on 16 vCPUs (Intel Xeon)."]}